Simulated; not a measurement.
{"formula": "CrAsP", "space_group": "C2/m", "property": "magnetic ground state among collinear orders", "method": {"name": "r²SCAN", "program": "dft", "known_error": "On metals of V to Ni other than oxides and halides in our tests, it told rightly whether a magnet has a net moment or is an antiferromagnet in 82 of 96, made strong magnets' net moments 14% too large on average, and gave moments to 13 of 22 that have no magnetic order. Its competing phases and elements may have used any of our builds. Put on one zero, their energies agreed within 0.13 meV per atom in nine of ten, but about one magnetic run in fifty ended in another state."}, "notes": ["The moments are spins alone, and a site's is that within a sphere whose radius is about 0.4 of its atom's shortest bond.", "r²SCAN puts the magnetic metals Cr, Fe and Co too low in energy beside many of their compounds, so one that has been made can seem unstable, most of all where that element is among its competing phases.", "Plain r²SCAN's moments in the antiferromagnetic metals that we tested were about right where the measured ones are large, but 1 to 2 μB too high where those are about 2 μB or less. Plain r²SCAN also gives moments, small or large, to many metals that have no magnetic order."], "caution": "Some of these results are doubtful; see the notes after them.", "structure": {"cell": {"a": 8.584, "b": 3.302, "c": 7.206, "beta": 121.24}, "sites": [["Cr", "4i", 0.1653, 0, 0.2141], ["As", "4i", 0.4056, 0, 0.1041], ["P", "4i", 0.1424, 0, 0.5316]], "relaxed_in": "r²SCAN", "starting_structure": "a calculated one from the Open Quantum Materials Database"}, "values": {"magnetic_order": "antiferromagnetic", "kind_of_order_is_decided_in_this_method": true, "net_moment_μB_per_formula_unit": 0.0, "site_moments_μB": {"Cr": [1.73, -1.73], "As": [0.12, -0.12], "P": [0.1, -0.1]}, "list_of_orders": [{"order": "spins opposed in all of the Cr–Cr pairs at 2.96 Å, none at 4.33 Å, half at 4.37 Å and none at 5.13 Å (1.2 μB on Cr)", "energy_meV_per_magnetic_atom": -82}, {"order": "spins opposed in all of the Cr–Cr pairs at 2.96 Å, none at 4.33 Å, half at 4.37 Å and all at 5.13 Å (1.2 μB on Cr)", "energy_meV_per_magnetic_atom": -72}, {"order": "the ground state's order (spins opposed in none of the Cr–Cr pairs at 2.96 Å, none at 4.33 Å, all at 4.37 Å and all at 5.13 Å)", "energy_meV_per_magnetic_atom": -37}, {"order": "parallel spins (1.2 μB on Cr)", "energy_meV_per_magnetic_atom": 0}]}, "ground_state": {"method": "r²SCAN", "program": "dft", "energy_above_hull_meV_per_atom": 180}, "notes_on_the_results": {"notes": ["By their coarse meshes of k-points, the list's energies can be several meV off.", "Spins are parallel out to 3.95 Å, and opposed in all of the Cr–Cr pairs at 4.36 Å and in none at 4.40 Å.", "This is the lowest state found from 25 collinear starts. The list's distances and energies, per Cr, are from rougher runs with fewer k-points, on one structure from earlier in the search, far from the final one. With the two compared states relaxed and with the full k-points, this state lies 49 meV per Cr below parallel spins. The order that is lowest in the list ends 6.0 meV per Cr above this one."]}}